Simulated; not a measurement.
{"series": "Binding of CH₂N₅⁻, to give Ru(II) with n × 5-aminotetrazolate, at a net charge of +2 − n", "what_changes": "the number of ligands, n", "about": "These values are gathered from the members' own records, and the series may have further members that aren't given here. A pair of members is compared in the methods that have both. The methods disagree on it if two put it in opposite orders, each by more than any stated margin, and it's otherwise too close to tell if one is within that margin. Signs are counted likewise. A percentage is null where the mean size is within the margin. Agreement between methods doesn't show that they're right.", "quantities": [{"quantity": "log₁₀ K of binding, with 12 outer waters", "methods_and_checks": ["Single points in def2-TZVPD and SMD water, with any CCSD(T) in a local approximation (DLPNO) and near its basis limit, on B3LYP-D4's structures and vibrations of the lowest forms that a learned potential proposed, at 25 °C. Any CCSD(T) has ωB97M-V's outer waters. All methods share their arrangements, which scatter by about 6 kJ/mol a solute, so small differences between members may be chance. Against 553 binding constants that were measured, or follow from measured constants, ωB97M-V's values with 12 outer waters were 2.5 powers of ten off on average (50% of their mean size), with a mean error of +1.8. The other methods' average misses were: PBE0-D3(BJ) 3.3, r²SCAN-D4 2.9, CCSD(T) 2.5 (on 131). Between like-charged cases that differ only in the ion or the ligand, the 2741 changes were off by 67% of their measured mean size, and 92% of the 1754 of a power of ten or more had the right sign. Within one oxidation state, the 2708 changes were off by 67% of their measured mean size, and 92% of the 1736 of a power of ten or more had the right sign. The check of ωB97M-V, whose marks were 2 powers of ten, 50% and 85%, was missed."], "members": [{"member": "n = 1", "note": "[Ru(H₂O)₆]²⁺ + CH₂N₅⁻ ⇌ [Ru(CH₂N₅)(H₂O)₅]⁺ + H₂O. Its record lists a doubt.", "ωB97M-V": 9.7, "PBE0-D3(BJ)": 12.7, "r²SCAN-D4": 14.7, "CCSD(T)": 10.4}, {"member": "n = 2", "note": "[Ru(CH₂N₅)(H₂O)₅]⁺ + CH₂N₅⁻ ⇌ [Ru(CH₂N₅)₂(H₂O)₄] + H₂O.", "ωB97M-V": 8.6, "PBE0-D3(BJ)": 7.5, "r²SCAN-D4": 9.9}], "agreement": {"margin": 0.5, "all methods": {"on_each_member's_sign": {"agree": 2, "disagree": 0}, "on_each_pair's_order": {"agree": 1, "disagree": 0}}, "PBE0-D3(BJ) against ωB97M-V": {"on_each_member's_sign": {"agree": 2, "disagree": 0}, "on_each_pair's_order": {"agree": 1, "disagree": 0}, "mean_difference": 0.95, "mean_absolute_difference_as_percent_of_the_mean_size": 22.4, "mean_absolute_difference_in_changes_between_members_as_percent_of_their_mean_size": 372.7}, "r²SCAN-D4 against ωB97M-V": {"on_each_member's_sign": {"agree": 2, "disagree": 0}, "on_each_pair's_order": {"agree": 1, "disagree": 0}, "mean_difference": 3.15, "mean_absolute_difference_as_percent_of_the_mean_size": 34.4, "mean_absolute_difference_in_changes_between_members_as_percent_of_their_mean_size": 336.4}}}, {"quantity": "log₁₀ K of binding, with no outer waters", "methods_and_checks": ["Single points in def2-TZVPD and SMD water, with any CCSD(T) in a local approximation (DLPNO) and near its basis limit, on B3LYP-D4's structures and vibrations of the lowest forms that a learned potential proposed, at 25 °C. Each species' form was chosen by ωB97M-V, allowing for outer waters, and so needn't be its lowest without them, or in another method. Against 553 binding constants that were measured, or follow from measured constants, ωB97M-V's values with no outer waters were 9.3 powers of ten off on average (185% of their mean size), with a mean error of +9.3. The other methods' average misses were: PBE0-D3(BJ) 10.0, r²SCAN-D4 10.1, LC-ωPBE-D3(BJ) 10.4, CCSD(T) 9.1 (on 188). Between like-charged cases that differ only in the ion or the ligand, the 2741 changes were off by 121% of their measured mean size, and 93% of the 1754 of a power of ten or more had the right sign. Within one oxidation state, the 2708 changes were off by 120% of their measured mean size, and 93% of the 1736 of a power of ten or more had the right sign. The check of ωB97M-V, whose marks were 2 powers of ten, 50% and 85%, was missed."], "members": [{"member": "n = 1", "note": "[Ru(H₂O)₆]²⁺ + CH₂N₅⁻ ⇌ [Ru(CH₂N₅)(H₂O)₅]⁺ + H₂O. Its record lists a doubt.", "ωB97M-V": 12.6, "PBE0-D3(BJ)": 16.0, "r²SCAN-D4": 17.3, "LC-ωPBE-D3(BJ)": 14.3, "CCSD(T)": 13.3}, {"member": "n = 2", "note": "[Ru(CH₂N₅)(H₂O)₅]⁺ + CH₂N₅⁻ ⇌ [Ru(CH₂N₅)₂(H₂O)₄] + H₂O.", "ωB97M-V": 10.8, "PBE0-D3(BJ)": 12.4, "r²SCAN-D4": 13.9, "LC-ωPBE-D3(BJ)": 11.0}], "agreement": {"margin": 0.5, "all methods": {"on_each_member's_sign": {"agree": 2, "disagree": 0}, "on_each_pair's_order": {"agree": 1, "disagree": 0}}, "PBE0-D3(BJ) against ωB97M-V": {"on_each_member's_sign": {"agree": 2, "disagree": 0}, "on_each_pair's_order": {"agree": 1, "disagree": 0}, "mean_difference": 2.5, "mean_absolute_difference_as_percent_of_the_mean_size": 21.4, "mean_absolute_difference_in_changes_between_members_as_percent_of_their_mean_size": 100.0}, "r²SCAN-D4 against ωB97M-V": {"on_each_member's_sign": {"agree": 2, "disagree": 0}, "on_each_pair's_order": {"agree": 1, "disagree": 0}, "mean_difference": 3.9, "mean_absolute_difference_as_percent_of_the_mean_size": 33.3, "mean_absolute_difference_in_changes_between_members_as_percent_of_their_mean_size": 88.9}, "LC-ωPBE-D3(BJ) against ωB97M-V": {"on_each_member's_sign": {"agree": 2, "disagree": 0}, "on_each_pair's_order": {"agree": 1, "disagree": 0}, "mean_difference": 0.95, "mean_absolute_difference_as_percent_of_the_mean_size": 8.1, "mean_absolute_difference_in_changes_between_members_as_percent_of_their_mean_size": 83.3}}}, {"quantity": "the product's shortest bond from the centre to that ligand, in Å", "methods_and_checks": ["B3LYP-D4 in C-PCM water, with no outer waters. Each species' form was chosen by ωB97M-V, allowing for outer waters, and so needn't be its lowest without them, or in another method."], "members": [{"member": "n = 1", "note": "In [Ru(CH₂N₅)(H₂O)₅]⁺.", "B3LYP-D4": 1.992}, {"member": "n = 2", "note": "In [Ru(CH₂N₅)₂(H₂O)₄].", "B3LYP-D4": 2.006}]}]}